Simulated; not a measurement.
{"formula": "SrPb3I8", "space_group": "R-3m", "property": "Bader charges", "method": {"name": "r²SCAN+rVV10, with Bader's analysis of the density", "program": "our DFT code", "known_error": "In our tests on over 100 crystals, our DFT code's and VASP's mean charges of an element differed by 0.01 e in the median, and by about 0.3 e at most, in perchlorates, where our DFT code's match a calculation with all the electrons."}, "notes": ["Sites are numbered by element in the order of the structure's list, and are given only where an element's atoms differ by 0.05 e or more.", "A Bader charge is not an oxidation state: in a salt it's usually smaller, and in an alloy it also counts how the atoms share the space.", "Our own script averages the atoms' charges, and gives any maximum of the density on a bond between two like atoms of a non-metal or metalloid to those atoms.", "The values leave out spin–orbit coupling.", "The remaining notes are on the crystal's structure and ground state.", "Without spin–orbit coupling, the gap in r²SCAN+rVV10 of a halide of Tl or Pb is typically about 10% too narrow.", "With spin–orbit coupling a gap in r²SCAN+rVV10 is usually too narrow, so it needn't be nearer the real one than the gap without."], "values": {"mean_charges_e": {"Sr": 1.53, "Pb": 1.0, "I": -0.57}, "charges_of_unlike_sites_e": {"I1": -0.51, "I2": -0.59}, "mean_basin_volumes_Å3": {"Sr": 20.3, "Pb": 26.8, "I": 51.6}}, "structure": {"cell": {"a": 9.235, "c": 21.134}, "sites": [["Sr", "3a", 0, 0, 0], ["Pb", "9e", 0.5, 0, 0], ["I", "6c", 0, 0, 0.2455], ["I", "18h", 0.1651, 0.8349, 0.579]], "relaxed_in": "r²SCAN+rVV10", "starting_structure": "a calculated one from the Alexandria database"}, "ground_state": {"method": "r²SCAN+rVV10", "program": "our DFT code", "energy_above_hull_meV_per_atom": 5, "magnetic_order": "none"}, "run_times": {"this_property": ["Our DFT code, r²SCAN+rVV10 single point with Bader charges (12 atoms, 80 k-points): 48 s on 4 vCPUs (Intel Xeon)."]}}